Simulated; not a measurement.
{"material": "amorphous SiO₂/largely crystalline HfO₂ with an oxide layer of 50% Ga and 50% Tc", "family": "dipole layers between amorphous silica and largely crystalline hafnia", "design": {"dopant": "Ga", "codopant": "Tc", "share": 50}, "added_cations_1e14_per_cm2": {"Ga": 3.63, "Tc": 3.63}, "method": "Learned potentials made this structure. NEP89 quenched the two films, and PET-MAD relaxed them, and then, with every mass set to 25 u, melted the middle of the stack at 5000 K, held it at 3200 K for 4.5 ps, cooled it to 1400 K in 9 ps and then to 100 K, and relaxed it. r²SCAN at 500 eV (PAW, Γ point, dipole correction) then relaxed it for up to 12 steps, towards 0.12 eV/Å. Atoms tagged 0 stayed where the potentials put them, and those tagged 2 moved as one body. The undoped stacks' and crystalline oxides' values were calculated beforehand in the DFT code, with the same PAW files. A threshold shift is the vacuum step of a blank, which is the same stack with a layer of HfO₂, less this stack's. In trials with Tc alone, no chain of bonds joined the silica to the hafnia in 8 of 11 cells. The shift of such a cell is that of two separate faces with the oxide between them, and not of a bonded gate stack.", "check_against_measurements": "This method missed its check: for six elements, differences between mean shifts were 0.32 V off, where 0.25 was allowed and predicting no change gives 0.44. That supports a large change's direction, and not its size. The other quantities are unchecked. No measured shift was compared for Ga. No measured shift was compared for Tc.", "limits": "There is no silicon channel, gate metal or fixed charge, and the layer was put at the interface by hand. The potentials have no explicit long-range electrostatics. PET-MAD's energies favour large dipoles more than r²SCAN's do, so it probably exaggerates differences between layers. The slab's free faces can set its gap. The melt's height is fixed by an assumed volume for each oxide, which the added thickness mostly repeats.", "note": "This is one small glass. Its step scatters from glass to glass by 0.6 to 1.2 V, depending on the layer, so only the mean of many is a prediction. A state's shares are as the DFT code divides it among the atoms, and another division would give other shares.", "zero_of_the_shifts": "The blank only adds HfO₂ to HfO₂, which should shift nothing, yet its vacuum step lies 0.26 ± 0.05 V from that of the stack with no layer, for an unknown cause. So the zero of these shifts is unsure by about that much, and those from the blank were mostly more negative than the measured ones. This layer's mean shift is negative from the blank and positive from the stack with no layer, so the calculation doesn't show which way it moves a threshold.", "threshold_shift_of_all_cells_V": {"mean": -0.066, "standard_error": 0.079, "cells": 108, "mean_from_the_stack_with_no_layer": 0.228}, "r2SCAN": {"vacuum_step_hafnia_less_silica_eV": -1.545, "slab_gap_eV": 1.132, "highest_filled_state_shares": {"O": 0.94, "Si": 0.0, "Hf": 0.04, "Ga": 0.02, "Tc": 0.01}, "lowest_empty_state_shares": {"O": 0.49, "Si": 0.0, "Hf": 0.02, "Ga": 0.0, "Tc": 0.49}, "threshold_shift_V": 0.374, "largest_force_left_eV_per_angstrom": 0.514, "dopants": {"Ga": {"effective_coordination_number": 3.99, "oxygen_bond_angstrom": 1.854, "share_of_its_oxygens_on_Si": 0.59, "share_of_its_oxygens_on_Hf": 0.47}, "Tc": {"effective_coordination_number": 3.94, "oxygen_bond_angstrom": 1.73, "share_of_its_oxygens_on_Si": 0.06, "share_of_its_oxygens_on_Hf": 0.47}}, "Si_O_Si_bridges": 43, "oxygens_on_one_Si": 10, "O_O_bonds": 0}, "structure_from_the_learned_potentials": {"cell_angstrom": [10.5, 10.5, 30.0], "elements": "O O O O O Si Si O O O O O O O Si O O Si O O O Si Si Si Si O O Si O O O Si O Si O O O O O O O Si O O O Si O Si O O Si Si O O Si O Si O O Si Si O O O Si O Si O O Si O Si Hf Hf Hf Hf Hf O O O O Hf O O Hf O Hf Hf Hf O O O O Hf O Hf O O O O O O O O O O O O O O O Hf Hf O Hf O Hf O O O Hf O Hf O O O O Hf O Hf O Hf Hf Hf O O O O O O O O O Hf O O O Ga O O Ga O O Tc O O O Ga O O O Tc O Tc O O O O O O Ga Tc", "tags": "1110111100111110000111101000101100000110110110000100000100101100011000012121212121222121221112221112222122112112122122121111221111112122122122111111111111111111111111111111", "positions_angstrom": [[4.098, 1.222, 19.246], [2.196, 7.79, 10.33], [1.98, 4.975, 9.979], [6.349, 4.383, 5.597], [7.88, 0.499, 10.224], [2.772, 6.272, 10.674], [0.556, 4.328, 13.894], [4.14, 6.219, 9.822], [3.03, 7.819, 5.95], [0.044, 4.913, 8.328], [0.077, 0.296, 9.802], [8.798, 2.302, 11.837], [7.315, 9.121, 11.82], [5.651, 4.499, 11.07], [2.908, 9.844, 13.26], [4.617, 9.996, 6.118], [5.6, 1.878, 5.604], [1.66, 4.864, 8.384], [2.139, 3.711, 7.352], [2.883, 6.122, 12.245], [6.774, 8.966, 9.111], [7.507, 1.903, 10.885], [2.481, 8.944, 9.237], [7.954, 4.515, 5.862], [5.607, 6.024, 10.46], [3.749, 8.804, 8.298], [10.024, 2.492, 7.283], [2.183, 3.877, 5.731], [7.004, 2.729, 9.52], [4.959, 3.397, 7.677], [1.727, 0.133, 12.261], [10.121, 3.043, 11.279], [3.728, 3.622, 5.301], [8.817, 10.15, 5.998], [9.662, 0.844, 5.266], [1.021, 2.878, 5.136], [1.15, 9.013, 8.296], [6.233, 2.064, 11.885], [6.577, 6.392, 9.18], [2.187, 6.271, 7.789], [1.226, 5.67, 14.372], [5.004, 3.046, 11.404], [5.723, 0.973, 8.076], [9.223, 8.726, 9.812], [2.607, 10.441, 9.908], [6.803, 7.678, 8.148], [1.872, 5.429, 5.322], [10.202, 9.527, 8.78], [5.679, 7.827, 6.98], [2.931, 0.74, 14.22], [5.149, 3.364, 6.049], [10.038, 2.383, 5.655], [9.385, 9.998, 7.499], [8.171, 4.303, 7.477], [5.798, 0.552, 6.494], [4.46, 2.406, 9.992], [9.48, 3.697, 8.225], [8.848, 3.365, 5.115], [1.087, 2.168, 11.197], [4.233, 8.568, 6.784], [7.786, 9.395, 10.325], [9.589, 3.264, 9.778], [7.244, 10.468, 6.114], [8.555, 5.945, 5.345], [9.135, 7.288, 6.064], [3.787, 3.02, 12.44], [5.558, 2.398, 8.807], [8.223, 7.359, 7.423], [0.26, 7.228, 6.242], [1.817, 6.752, 6.278], [8.934, 8.699, 5.263], [1.358, 0.572, 10.706], [0.924, 1.272, 24.448], [5.051, 4.798, 20.481], [3.518, 3.023, 23.364], [10.238, 8.001, 20.727], [8.766, 6.522, 23.34], [6.146, 3.13, 20.512], [2.402, 4.771, 23.068], [6.572, 8.401, 19.142], [7.647, 4.773, 23.056], [2.531, 2.673, 19.515], [4.889, 3.027, 24.837], [7.331, 10.017, 24.874], [6.183, 1.271, 24.46], [9.221, 10.056, 21.079], [3.519, 6.524, 23.361], [2.424, 1.844, 15.992], [8.764, 10.022, 23.339], [2.075, 3.02, 24.885], [8.994, 6.533, 21.329], [3.721, 6.572, 21.047], [9.687, 4.124, 14.839], [6.184, 4.772, 24.457], [10.133, 3.022, 24.815], [0.928, 4.77, 24.45], [8.582, 5.051, 19.222], [5.766, 5.096, 15.856], [0.806, 6.222, 20.285], [4.928, 1.279, 22.878], [4.929, 8.273, 22.877], [7.332, 6.523, 24.871], [2.074, 6.523, 24.877], [6.469, 10.238, 20.812], [7.648, 8.272, 23.053], [10.176, 1.276, 22.859], [0.702, 3.254, 20.09], [8.985, 2.958, 21.259], [10.176, 8.276, 22.86], [3.961, 8.475, 19.165], [4.244, 9.689, 12.399], [6.185, 8.27, 24.455], [7.299, 6.516, 18.738], [7.332, 3.024, 24.873], [0.927, 8.274, 24.448], [5.605, 5.503, 18.469], [3.517, 10.026, 23.36], [4.888, 10.026, 24.832], [3.854, 10.0, 21.231], [2.073, 10.023, 24.881], [2.802, 10.064, 19.446], [6.305, 6.44, 20.664], [5.275, 1.419, 20.858], [9.052, 8.204, 19.144], [10.134, 6.524, 24.815], [4.888, 6.524, 24.837], [3.644, 2.918, 21.254], [5.213, 8.27, 20.698], [3.084, 3.563, 16.419], [3.968, 5.227, 17.143], [9.04, 9.822, 16.793], [9.875, 4.778, 20.644], [8.765, 3.023, 23.34], [10.244, 1.454, 20.777], [2.4, 1.275, 23.065], [10.176, 4.771, 22.862], [3.561, 4.295, 19.094], [2.403, 8.276, 23.067], [4.926, 4.777, 22.877], [1.536, 8.616, 20.099], [10.132, 10.028, 24.814], [7.647, 1.272, 23.062], [1.88, 1.413, 17.909], [7.878, 9.854, 19.408], [6.6, 7.457, 16.73], [2.676, 6.457, 17.899], [9.648, 0.802, 18.824], [5.705, 8.574, 12.454], [4.23, 0.843, 16.512], [5.461, 8.134, 14.271], [2.673, 6.748, 13.96], [6.781, 0.575, 18.125], [5.765, 6.939, 11.739], [5.848, 1.44, 16.889], [0.384, 4.307, 17.382], [2.3, 8.561, 13.962], [1.431, 2.943, 14.195], [2.456, 6.93, 19.629], [8.472, 3.036, 17.113], [5.658, 3.031, 17.371], [1.125, 9.473, 17.608], [6.07, 6.732, 15.238], [8.587, 5.863, 16.85], [9.386, 4.358, 16.616], [3.935, 6.393, 15.285], [7.39, 6.368, 14.277], [6.72, 1.416, 15.466], [0.057, 4.196, 12.332], [1.605, 0.885, 20.476], [0.335, 1.131, 15.9], [2.369, 2.048, 12.88], [10.43, 0.143, 17.286]]}, "structure_after_r2SCAN": {"cell_angstrom": [10.5, 10.5, 30.0], "elements": "O O O O O Si Si O O O O O O O Si O O Si O O O Si Si Si Si O O Si O O O Si O Si O O O O O O O Si O O O Si O Si O O Si Si O O Si O Si O O Si Si O O O Si O Si O O Si O Si Hf Hf Hf Hf Hf O O O O Hf O O Hf O Hf Hf Hf O O O O Hf O Hf O O O O O O O O O O O O O O O Hf Hf O Hf O Hf O O O Hf O Hf O O O O Hf O Hf O Hf Hf Hf O O O O O O O O O Hf O O O Ga O O Ga O O Tc O O O Ga O O O Tc O Tc O O O O O O Ga Tc", "tags": "1110111100111110000111101000101100000110110110000100000100101100011000012121212121222121221112221112222122112112122122121111221111112122122122111111111111111111111111111111", "positions_angstrom": [[4.114, 1.028, 18.708], [2.26, 7.744, 10.282], [1.945, 4.931, 9.981], [6.349, 4.383, 5.597], [7.904, 0.469, 10.23], [2.774, 6.219, 10.638], [0.522, 4.348, 13.864], [4.132, 6.026, 9.782], [3.03, 7.819, 5.95], [0.044, 4.913, 8.328], [0.046, 0.348, 9.725], [8.843, 2.258, 11.826], [7.254, 9.1, 11.809], [5.842, 4.517, 11.058], [2.683, 9.721, 13.011], [4.617, 9.996, 6.118], [5.6, 1.878, 5.604], [1.66, 4.864, 8.384], [2.139, 3.711, 7.352], [2.816, 6.085, 12.214], [6.781, 8.96, 9.113], [7.547, 1.875, 10.87], [2.486, 8.945, 9.234], [7.954, 4.515, 5.862], [5.618, 6.001, 10.403], [3.749, 8.804, 8.298], [10.024, 2.492, 7.283], [2.183, 3.877, 5.731], [7.05, 2.699, 9.502], [4.959, 3.397, 7.677], [1.352, -0.465, 12.064], [10.165, 2.976, 11.268], [3.728, 3.622, 5.301], [8.817, 10.15, 5.998], [9.662, 0.844, 5.266], [1.021, 2.878, 5.136], [1.15, 9.013, 8.296], [6.292, 2.062, 11.886], [6.579, 6.382, 9.142], [2.187, 6.271, 7.789], [1.053, 5.756, 14.32], [5.13, 3.108, 11.401], [5.723, 0.973, 8.076], [9.241, 8.724, 9.835], [2.585, 10.449, 9.906], [6.803, 7.678, 8.148], [1.872, 5.429, 5.322], [10.202, 9.527, 8.78], [5.679, 7.827, 6.98], [2.71, 0.758, 13.753], [5.149, 3.364, 6.049], [10.038, 2.383, 5.655], [9.385, 9.998, 7.499], [8.171, 4.303, 7.477], [5.798, 0.552, 6.494], [4.516, 2.461, 10.023], [9.48, 3.697, 8.225], [8.848, 3.365, 5.115], [1.134, 2.011, 11.306], [4.233, 8.568, 6.784], [7.79, 9.368, 10.332], [9.68, 3.205, 9.765], [7.244, 10.468, 6.114], [8.555, 5.945, 5.345], [9.135, 7.288, 6.064], [3.944, 3.194, 12.474], [5.579, 2.402, 8.801], [8.223, 7.359, 7.423], [0.26, 7.228, 6.242], [1.817, 6.752, 6.278], [8.934, 8.699, 5.263], [1.274, 0.41, 10.724], [0.92, 1.048, 23.956], [5.081, 4.593, 20.132], [3.515, 2.798, 22.871], [10.215, 7.774, 20.241], [8.763, 6.298, 22.848], [6.156, 2.912, 20.083], [2.399, 4.547, 22.575], [6.553, 8.178, 18.72], [7.644, 4.549, 22.563], [2.572, 2.506, 18.901], [4.886, 2.802, 24.344], [7.328, 9.792, 24.381], [6.18, 1.046, 23.967], [9.213, 9.828, 20.596], [3.516, 6.3, 22.868], [2.354, 1.583, 15.683], [8.761, 9.798, 22.847], [2.072, 2.796, 24.392], [8.977, 6.275, 20.805], [3.712, 6.417, 20.624], [9.661, 3.979, 14.73], [6.18, 4.548, 23.964], [10.13, 2.798, 24.323], [0.925, 4.545, 23.958], [8.713, 4.796, 18.631], [5.692, 4.824, 15.488], [0.833, 6.008, 19.879], [4.925, 1.054, 22.385], [4.926, 8.048, 22.384], [7.329, 6.298, 24.378], [2.071, 6.298, 24.384], [6.449, 10.068, 20.326], [7.645, 8.047, 22.56], [10.172, 1.051, 22.366], [0.712, 3.002, 19.516], [9.031, 2.732, 20.763], [10.173, 8.052, 22.368], [3.948, 8.29, 18.693], [4.056, 9.588, 12.199], [6.182, 8.045, 23.962], [7.299, 6.313, 18.309], [7.328, 2.799, 24.38], [0.924, 8.049, 23.955], [5.645, 5.21, 18.097], [3.514, 9.801, 22.867], [4.884, 9.801, 24.339], [3.835, 9.806, 20.743], [2.07, 9.799, 24.388], [2.777, 9.878, 18.968], [6.301, 6.24, 20.251], [5.227, 1.227, 20.37], [9.023, 7.981, 18.66], [10.131, 6.299, 24.322], [4.884, 6.3, 24.344], [3.616, 2.652, 20.748], [5.177, 8.074, 20.232], [2.958, 3.141, 16.696], [3.974, 4.975, 16.872], [8.942, 9.528, 16.144], [9.932, 4.526, 20.158], [8.762, 2.799, 22.848], [10.275, 1.213, 20.27], [2.397, 1.05, 22.573], [10.173, 4.546, 22.37], [3.503, 4.266, 18.869], [2.4, 8.052, 22.574], [4.923, 4.553, 22.385], [1.482, 8.422, 19.554], [10.128, 9.804, 24.321], [7.644, 1.047, 22.569], [1.855, 0.829, 17.483], [7.842, 9.63, 18.956], [6.486, 7.183, 16.425], [2.69, 6.278, 17.466], [9.642, 0.446, 18.292], [5.592, 8.597, 12.359], [4.245, 0.667, 15.926], [5.353, 8.04, 14.138], [2.558, 6.752, 13.898], [6.782, 0.241, 17.533], [5.64, 6.975, 11.635], [5.869, 1.212, 16.37], [0.384, 4.193, 17.147], [2.306, 8.567, 14.036], [1.572, 3.083, 14.184], [2.456, 6.72, 19.191], [8.45, 2.847, 16.869], [5.687, 2.752, 16.984], [0.934, 9.017, 16.948], [5.943, 6.503, 14.907], [8.518, 5.791, 16.46], [9.322, 4.251, 16.521], [3.88, 6.159, 15.044], [7.231, 6.2, 13.891], [6.752, 1.305, 14.959], [0.14, 4.138, 12.279], [1.637, 0.718, 20.019], [0.323, 0.859, 15.441], [2.448, 2.328, 12.736], [10.329, -0.234, 16.721]]}, "run_times": ["melt and quench of 2 cells with the learned potential PET-MAD, 64 runs (172 atoms): 3,094 to 6,171 s each on 4 vCPUs (AMD EPYC, Intel Xeon).", "r²SCAN relaxation, 128 runs (172 atoms): 133 to 1,219 s each on 16 vCPUs (AMD EPYC, Intel Xeon).", "HSE06 single point, 4 runs (172 atoms): 680 to 1,584 s each on 16 vCPUs (AMD EPYC, Intel Xeon)."]}